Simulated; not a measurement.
{"formula": "Sc7Si2Te2", "space_group": "Imm2", "property": "electric field gradients and quadrupole couplings", "method": {"name": "r²SCAN", "program": "dft", "known_error": "In our tests on 74 crystals, none a known magnet or with a U, 83 quadrupole couplings lay typically 10% from the measured ones, but small ones can be far off, and in four salts with nearly degenerate d orbitals Fe's Mössbauer splittings were mostly 1.6 to 3 times too large."}, "notes": ["The gradients are for atoms at rest. Vzz is the tensor's principal value of largest size. A coupling is the size of eQVzz/h, for the isotope's tabulated quadrupole moment Q (Stone, IAEA, INDC(NDS)-0833, 2021). A site's number counts its element's sites in the structure's order.", "Spin–orbit coupling is left out, which can move the gradients at and beside Te. In our tests it moved some heavy elements' by next to nothing, and Bi's in Bi₂Se₃ by over half.", "The gradients are those of the magnetic state, whose order, uneven filling of the orbitals or slight distortion can give a site a gradient or an asymmetry that the structure's symmetry forbids. Where it makes a site's atoms differ, the largest is given. An NQR line leaves out the hyperfine field of that order, which would split it.", "The remaining notes are on the crystal's structure and ground state.", "r²SCAN can give a metal moments that are too large, or that the real one lacks, and can choose the wrong order."], "caution": "Some of these results are doubtful; see the notes after them.", "structure": {"cell": {"a": 4.006, "b": 13.854, "c": 8.791}, "sites": [["Sc", "2a", 0, 0, 0], ["Sc", "4d", 0, 0.1312, 0.4034], ["Sc", "4d", 0, 0.3162, 0.6147], ["Sc", "4d", 0, 0.3475, 0.2439], ["Si", "4d", 0, 0.2341, 0.9238], ["Te", "2a", 0, 0, 0.661], ["Te", "2b", 0, 0.5, 0.7607]], "relaxed_in": "r²SCAN", "starting_structure": "a calculated one from the Alexandria database"}, "values": {"sites": {"Sc1": {"Vzz_1e21_V_per_m2": 1.66, "asymmetry": 0.88, "Vzz_axis": "along c (towards a neighbouring Te)", "isotope": "45Sc", "quadrupole_coupling_size_MHz": 8.82, "highest_NQR_line_MHz": 1.73}, "Sc2": {"Vzz_1e21_V_per_m2": -2.06, "asymmetry": 0.98, "isotope": "45Sc", "quadrupole_coupling_size_MHz": 10.9, "highest_NQR_line_MHz": 2.1}, "Sc3": {"Vzz_1e21_V_per_m2": 2.57, "asymmetry": 0.68, "Vzz_axis": "at 85° to its shortest bond (to Si)", "isotope": "45Sc", "quadrupole_coupling_size_MHz": 13.7, "highest_NQR_line_MHz": 2.79}, "Sc4": {"Vzz_1e21_V_per_m2": -0.69, "asymmetry": 0.94, "Vzz_axis": "at 46° to its shortest bond (to Si)", "isotope": "45Sc", "quadrupole_coupling_size_MHz": 3.68, "highest_NQR_line_MHz": 0.713}, "Si": {"Vzz_1e21_V_per_m2": -2.88, "asymmetry": 0.32}, "Te1": {"Vzz_1e21_V_per_m2": 6.06, "asymmetry": 0.77}, "Te2": {"Vzz_1e21_V_per_m2": 2.02, "asymmetry": 0.48}}}, "ground_state": {"method": "r²SCAN", "program": "dft", "energy_above_hull_meV_per_atom": 35, "magnetic_order": "antiferromagnetic", "kind_of_order_is_decided_in_this_method": false}, "notes_on_the_results": {"notes": ["At Si, Te1 and Te2, a coarser mesh of k-points may change the gradient by up to a quarter, or by 0.04 × 10²¹ V/m² where it is small.", "Where the asymmetry is near 1, Vzz's sign and axis say little.", "The remaining notes are on the crystal's structure and ground state.", "The magnetic order is undecided, since the lowest states are too close to rank with confidence."]}, "run_times": {"this_property": ["r²SCAN single point with electric field gradients, 2 runs (22 atoms, spin-polarised): 2.6 min (180 k-points) and 4.7 min (441 k-points) on 16 vCPUs (AMD EPYC)."]}}